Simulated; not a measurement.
{"formula": "HfZrRhCu", "space_group": "F-43m", "property": "optical response and colour of a metal", "method": {"name": "r²SCAN", "program": "dft", "known_error": "In our tests on 21 metals, its reflectance near 633 nm missed the measured one by 4 percentage points in the median, but by 19 to 28 in copper, TiN and AuAl₂, and in an earlier test by 38 in VN."}, "notes": ["The spectrum is that of independent particles, without local fields or spin–orbit coupling. The free electrons' damping isn't calculated, but taken as 0.1 eV. The transitions between bands are smeared by 0.1 eV, and their lifetimes, which would smooth peaks and dips, are left out.", "A reflectance is a flat surface's at normal incidence, and the colour is that of its mirror reflection in daylight. They and ε are means over polarisations. The film is free-standing and has that mean ε, and the sunlight is AM1.5G. The sphere is far smaller than the wavelength, and a value for a range is a mean over photon energy. The dip is the lowest clear local minimum from 390 to 750 nm, and its place is only rough.", "r²SCAN puts the filled d bands of Cu too high, so any transitions from them begin too low, in a true metal by some tenths of an eV.", "The lowest plasmon is taken as the first energy at which ε₁ rises through zero with an ε₂ under 2, or under 5 if that zero is sharp. The strongest peak of energy loss can lie far higher. Over 8 eV ε₁ often grazes zero, so the plasmon can be many eV wide, and another zero could have counted. Its energy hasn't been tested against measurement."], "structure": {"cell": {"a": 6.516}, "sites": [["Hf", "4a", 0, 0, 0], ["Zr", "4b", 0.5, 0.5, 0.5], ["Rh", "4c", 0.25, 0.25, 0.25], ["Cu", "4d", 0.75, 0.75, 0.75]], "relaxed_in": "r²SCAN", "starting_structure": "a calculated one from the Alexandria database"}, "values": {"unscreened_plasma_energy_of_free_electrons_eV": 4.77, "lowest_plasmon_eV": 14.49, "interband_onset_eV": null, "reflectance_percent": {"450 nm": 26, "550 nm": 49, "633 nm": 53, "650 nm": 55}, "permittivity_at_633_nm": {"ε1": -4.0, "ε2": 11}, "dip_in_reflectance": {"wavelength_nm": 460, "reflectance_percent": 26}, "interband_ε2": {"0.5 eV": 95, "0.75 eV": 90, "1 eV": 38, "1.25 eV": 19, "1.5 eV": 13, "2 eV": 11, "3 eV": 8.7, "5 eV": 11}, "plasmonic_quality_−ε1/ε2_at_633_nm": 0.37, "colour_CIELAB": {"L*": 75, "a*": -2, "b*": 24, "C*": 24}, "sunlight_absorbed_by_an_opaque_piece_percent": 38, "daylight_through_a_10_nm_film_percent": 42, "absorption_of_a_small_sphere_in_water_um2_per_um3": {"400 to 700 nm": 22, "700 to 1350 nm": 5.4}, "mean_interband_ε2_from_800_to_2500_nm": 47}, "ground_state": {"method": "r²SCAN", "program": "dft", "energy_above_hull_meV_per_atom": 88, "magnetic_order": "none"}, "notes_on_the_results": {"notes": ["The mean ε₁ first rises through zero at 2.54 eV, but with an ε₂ of 6.4 that is too damped to count as a plasmon. The lowest zero that is sharp, or has little loss, is the plasmon at 14.49 eV.", "Up to 8 eV, the mean ε₂ of the transitions between bands has local peaks of 16 at 4.3 eV and 15 at 5.2 eV. It is already over 1 at 0.3 eV, the lowest energy that is looked at, so no onset is given. A clear window, in which it stays under 1 just above the plasmon, is looked for only where the plasmon lies under 5 eV.", "Between 0.5 and 5 eV, a small sphere of it in water absorbs with its most prominent peak at 2.52 eV, where its cross-section for each volume is 33 μm² per μm³ and ε is −0.34 + 6.7i. By 5 eV that cross-section has risen further, to 43. The sphere's plasmon needs ε₁ near −3.5 and a small ε₂."]}, "run_times": {"this_property": ["r²SCAN single point with independent-particle optics (4 atoms, 1,024 k-points, 76 bands, k·p interpolation between the k-points): 48 s on 4 vCPUs (AMD EPYC)."]}}